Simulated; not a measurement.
{"formula": "SrGa2SnO6", "space_group": "R-3", "property": "large polarons", "method": {"name": "r²SCAN, by Fröhlich's model and Feynman's solution of it, from the band masses, the Born charges and the vibrations at Γ", "program": "dft", "known_error": "In our tests on six simple semiconductors and halides, the electrons' coupling lay within 20% of the value that follows from measurements in five (listed by Devreese, arXiv:cond-mat/0004497) and was half of it in CuCl (whose measured phonon we took from memory), and holes, edges of d or f bands and compounds of Pb, Bi or Po weren't tested."}, "notes": ["Spin–orbit coupling is left out. Where an edge is made of the levels of Sn, other than s levels, it can change that carrier's mass severalfold, and the other values change with the mass.", "Masses are in electron masses, at the polar phonons' energy from each band edge, and α is the Fröhlich coupling. The model leaves out short-range forces, which can trap a carrier whatever its α.", "Here k is in the reciprocal vectors of the cell that is given.", "The remaining notes are on the crystal's structure and ground state.", "The gap in r²SCAN is typically 20 to 30% too narrow, by our tests."], "structure": {"cell": {"a": 5.214, "c": 17.738}, "sites": [["Sr", "3a", 0, 0, 0], ["Ga", "6c", 0, 0, 0.1785], ["Sn", "3b", 0, 0, 0.5], ["O", "18f", 0.0044, 0.3236, 0.8925]], "relaxed_in": "r²SCAN", "starting_structure": "a calculated one from the Open Quantum Materials Database"}, "values": {"electron_frohlich_coupling": 1.9, "electron_polaron_binding_meV": 122, "electron_polaron_mass_m_e": 0.53, "hole_frohlich_coupling": null, "hole_polaron_binding_meV": null, "hole_polaron_mass_m_e": null, "mean_longitudinal_polar_phonon_meV": 62}, "ground_state": {"method": "r²SCAN", "program": "dft", "energy_above_hull_meV_per_atom": 40, "magnetic_order": "none"}, "notes_on_the_results": {"notes": ["ε∞ is 3.24 and ε₀ is 10.2, and 1/ε∞ − 1/ε₀, as a mean over directions, is 0.209. The longitudinal polar modes that screen most lie between 32 and 80 meV.", "Electrons, at Γ: the conductivity mass is 0.37, and α uses ⟨√m⟩² = 0.36. Summed over the polar modes, α is 1.90, and with a mean phonon of 62 meV the length √(ħ/2mω) is 13.0 Å. The polaron is bound by 122 meV, and its mass is 0.53.", "Holes, at a point near k = (0.22, 0.22, 0): the conductivity mass is 4.2, and α uses ⟨√m⟩² = 5.0. Summed over the polar modes, α is 7.14, and with a mean phonon of 62 meV the length √(ħ/2mω) is 3.5 Å. The polaron is bound by 513 meV, and its mass is 140. With the band's anisotropy, the coupling adds to the polaron's mass, to first order, as α = 10.57 would in a round band. By direction and band, the masses run from about 0.97 to 19 or more, so one mass stands for them only roughly. The polaron's binding and mass are unsure, since so strongly coupled a carrier may well trap itself and hop, which a large polaron's model doesn't describe. The conductivity mass and the polaron's mass are unsure, since they depend on how the band is interpolated and averaged between the calculated directions. None of these numbers for the holes counts as a value, since in some directions their band turns back short of the energy at which its mass is fitted, so that the fitted masses jump from one direction to the next, and since in r²SCAN another valley at a point near k = (0.31, 0.37, 0.12), or a flat stretch of the band, lies within 0.05 eV of their edge, and the model leaves that out.", "Each band within 0.12 eV of an edge is calculated out to 0.4 Å⁻¹ from it, and interpolated smoothly between the calculated directions. The conductivity mass is from the carriers' mean squared speed in those bands, by Boltzmann's weights. Their kT is set to two fifths of the phonons' energy, so that a parabolic band's current would be carried at that energy.", "For the coupling and the range of masses, a band is taken as a parabola in each direction, which understates α and the polaron's mass where it flattens further out. Where it doesn't reach the phonons' energy, the parabola is fitted where it comes nearest to that, and is rough. In the coupling, a split-off band counts by its Boltzmann factor at 300 K, or is left out if it's over 0.04 eV away and flat in some direction. A polaron's mass is the conductivity mass times the factor that Feynman's whole solution gives for the ellipsoid that best fits its band."]}, "run_times": {"this_property": ["r²SCAN DFPT Γ-point phonons, permittivity and Born charges with their ground state (10 atoms, 81 k-points, further k-points of its own for the field's response): 15 s on 16 vCPUs (AMD EPYC).", "r²SCAN single point with band energies, 5 runs (10 atoms, 81 k-points): from 5 s (bands at 1 k-point) to 10 s (bands at 77 k-points) on 4 vCPUs (Intel Xeon), summing to 36 s.", "r²SCAN single point with band energies (10 atoms, 81 k-points, bands at 393 k-points): 9 s on 16 vCPUs (AMD EPYC).", "Together these used 8.8 vCPU-minutes."]}}